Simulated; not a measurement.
{"formula": "C17H13NO3", "space_group": "P-1", "property": "orbital make-up of the electronic states", "method": {"name": "r²SCAN+rVV10, with Löwdin's projections of the states", "program": "our DFT code", "known_error": "In our tests on 61 crystals, our DFT code and VASP agreed within 0.05 eV on a centre and 1 point on a share nine times in ten, but another choice of orbitals often changes a share by 10 to 60% of itself, and typically moves a centre by 0.1 eV, or by 0.3 for an early metal's d and 0.7 for a metal's p."}, "notes": ["Our DFT code projects the states on free atoms' orbitals, made orthogonal by Löwdin's method, and our own script averages over energy, so counts and shares are approximate.", "A shell's centre is the mean energy of the middle 80% of its filled states, over all its element's atoms, and its marks are the means around their 10% and 90% points. Its count includes its share of the bonds, so a formally empty shell has one too.", "Energies are from the valence-band top, and states are counted down to −12 eV. A shell may have gaps between its marks, so its centre is a mean and needn't be a level. Weight in a distant band can pull a mark far out, and the centre too.", "The shares of the highest filled and the lowest empty state are means over any states that are degenerate with them. Those within 0.3 eV can differ, since a flatter band nearby can outweigh that state.", "The rest of the states lies in shells that aren't named, such as most elements' outer s, or in no orbital, as between the atoms.", "The remaining notes are on the crystal's structure and ground state.", "In a crystal of molecules, the gap in r²SCAN+rVV10 was typically 35 to 45% narrower than by G₀W₀ in our tests."], "caution": "Some of these results are doubtful; see the notes after them.", "values": {"filled_shells": {"C 2p": {"electrons_per_atom": 2.7, "centre_eV": -5.03, "lower_mark_eV": -9.6, "upper_mark_eV": -1.2}, "H 1s": {"electrons_per_atom": 0.7, "centre_eV": -5.64, "lower_mark_eV": -9.7, "upper_mark_eV": -3.1}, "O 2p": {"electrons_per_atom": 4.5, "centre_eV": -3.88, "lower_mark_eV": -8.0, "upper_mark_eV": -1.0}, "N 2p": {"electrons_per_atom": 3.2, "centre_eV": -5.5, "lower_mark_eV": -10.3, "upper_mark_eV": -0.2}}, "shares_within_0.3_eV_of_the_valence_band_top_percent": {"C 2p": 60, "N 2p": 23, "O 2p": 12, "H 1s": 3, "the rest": 1}, "shares_within_0.3_eV_of_the_conduction_band_bottom_percent": {"C 2p": 76, "O 2p": 17, "N 2p": 1, "H 1s": 1, "the rest": 5}, "shares_of_the_highest_filled_state_percent": {"C 2p": 55, "N 2p": 27, "O 2p": 14, "H 1s": 4, "the rest": 1}, "shares_of_the_lowest_empty_state_percent": {"C 2p": 75, "O 2p": 17, "N 2p": 1, "H 1s": 1, "the rest": 6}}, "structure": {"cell": {"a": 7.256, "b": 8.297, "c": 10.301, "alpha": 85.98, "beta": 85.55, "gamma": 87.19}, "sites": [["C", "2i", 0.0227, 0.3559, 0.4056], ["C", "2i", 0.0567, 0.8518, 0.4179], ["C", "2i", 0.115, 0.7403, 0.5154], ["C", "2i", 0.1845, 0.9445, 0.3431], ["C", "2i", 0.1841, 0.7232, 0.8382], ["C", "2i", 0.209, 0.576, 0.7514], ["C", "2i", 0.1901, 0.7646, 0.075], ["C", "2i", 0.2485, 0.439, 0.8492], ["C", "2i", 0.251, 0.5002, 0.9718], ["C", "2i", 0.2824, 0.2762, 0.8339], ["C", "2i", 0.2914, 0.4026, 0.0812], ["C", "2i", 0.3214, 0.1746, 0.9433], ["C", "2i", 0.3026, 0.7203, 0.5382], ["C", "2i", 0.3271, 0.2381, 0.0644], ["C", "2i", 0.3599, 0.5965, 0.6416], ["C", "2i", 0.371, 0.9247, 0.3657], ["C", "2i", 0.43, 0.8129, 0.4626], ["H", "2i", 0.0894, 0.1315, 0.5966], ["H", "2i", 0.1123, 0.7003, 0.1556], ["H", "2i", 0.1359, 0.0323, 0.2693], ["H", "2i", 0.1151, 0.8773, 0.048], ["H", "2i", 0.2769, 0.2276, 0.7395], ["H", "2i", 0.2923, 0.4504, 0.1763], ["H", "2i", 0.3456, 0.0462, 0.9331], ["H", "2i", 0.3596, 0.1583, 0.1482], ["H", "2i", 0.3258, 0.7901, 0.1057], ["H", "2i", 0.3859, 0.4789, 0.5995], ["H", "2i", 0.4727, 0.9979, 0.3092], ["H", "2i", 0.4249, 0.2015, 0.5184], ["H", "2i", 0.489, 0.627, 0.6799], ["O", "2i", 0.0324, 0.5525, 0.6999], ["O", "2i", 0.1477, 0.8631, 0.8012], ["O", "2i", 0.1831, 0.3633, 0.43], ["N", "2i", 0.209, 0.6668, 0.9636]], "relaxed_in": "r²SCAN+rVV10", "starting_structure": "a measured one from the Crystallography Open Database"}, "ground_state": {"method": "r²SCAN+rVV10", "program": "our DFT code", "energy_above_hull_meV_per_atom": 192, "magnetic_order": "none"}, "notes_on_the_results": {"notes": ["What a shell has below the lowest energy that is counted, as in the 2s bands of N, O and F, is left out, so its count can be short. That limit may run through a band here, so the marks and centres of N 2p may depend on it.", "The remaining notes are on the crystal's structure and ground state.", "The crystal's relaxation moved far from the starting structure.", "Its volume ends 8% smaller and its cell's b ends 8% shorter than in the measured structure from which it began. The calculation leaves out thermal and zero-point expansion."]}, "run_times": {"this_property": ["Our DFT code, r²SCAN+rVV10 single point with density of states (68 atoms, 36 k-points, 336-point k-mesh for the density of states): 82 s on 16 vCPUs (AMD EPYC)."]}}